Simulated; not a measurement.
{"series": "The resistivity of foreign atoms on the Ag site of Ag", "what_changes": "the foreign element", "about": "These values are gathered from the members' own records, and the series may have further members that aren't given here. A pair of members is compared in the methods that have both. The methods disagree on it if two put it in opposite orders, each by more than any stated margin, and it's otherwise too close to tell if one is within that margin. Signs are counted likewise. A percentage is null where the mean size is within the margin. Agreement between methods doesn't show that they're right.", "quantities": [{"quantity": "the added resistivity in the dilute limit, in µΩ·cm per at.%, as a mean over directions", "methods_and_checks": ["The cold residual resistivity of a lone relaxed defect, by plane-wave PAW DFT, with no spin–orbit coupling. This method passed its lab check on elemental metals. The main method differed from the measured residual resistivities of 67 solutes and vacancies, in 12 elemental metals, by 30% on average, where our limit for passing is 35%. The 6 vacancies were off by a factor of 1.6 on average (5 too high), and the 12 solutes in cobalt by a factor of 1.6 on average (11 too low). The worst was a magnetic solute, too low by a factor of 4.9 in r²SCAN, but within a quarter in three other functionals. The main method differed from 6 less certain values, among them Ru's only two, by a factor of 2.3 on average. We found no measurement for Rh, Ir or a compound."], "members": [{"member": "H bound to a vacancy on the Ag site", "r²SCAN": 3.98, "PBEsol": 3.59, "RPBE": 4.17, "LAK": 4.56}, {"member": "B bound to a vacancy on the Ag site", "r²SCAN": 6.39, "PBEsol": 5.97, "RPBE": 6.5, "LAK": 7.12}, {"member": "C bound to a vacancy on the Ag site", "note": "In r²SCAN it's only metastable, since the same atoms are 0.04 eV lower as a pair: C in a hole 3.5 Å from a vacancy on the Ag site.", "r²SCAN": 10.4, "PBEsol": 10.1, "RPBE": 10.5, "LAK": 10.7}, {"member": "N bound to a vacancy on the Ag site", "r²SCAN": 10.2, "PBEsol": 10.3, "RPBE": 10.3, "LAK": 9.87}, {"member": "O bound to a vacancy on the Ag site", "r²SCAN": 7.25, "PBEsol": 7.58, "RPBE": 7.26, "LAK": 6.59}, {"member": "F", "r²SCAN": 4.66, "PBEsol": 4.74, "RPBE": 4.61, "LAK": 4.32}, {"member": "Mg", "r²SCAN": 0.556, "PBEsol": 0.519, "RPBE": 0.473, "LAK": 0.6}, {"member": "Al", "r²SCAN": 2.18, "PBEsol": 1.78, "RPBE": 2.13, "LAK": 3.12}, {"member": "Si", "r²SCAN": 5.49, "PBEsol": 4.96, "RPBE": 5.67, "LAK": 6.75}, {"member": "P", "r²SCAN": 8.7, "PBEsol": 8.62, "RPBE": 8.86, "LAK": 8.92}, {"member": "S", "r²SCAN": 9.22, "PBEsol": 9.71, "RPBE": 9.15, "LAK": 8.45}, {"member": "Cl", "r²SCAN": 7.51, "PBEsol": 7.99, "RPBE": 7.24, "LAK": 6.65}, {"member": "Ar", "r²SCAN": 5.33, "PBEsol": 5.51, "RPBE": 5.02, "LAK": 4.78}, {"member": "Ti", "note": "It has a moment only in r²SCAN, PBEsol and RPBE, and r²SCAN tends to overstate metals' moments.", "r²SCAN": 8.34, "PBEsol": 12.7, "RPBE": 10.8}, {"member": "V", "r²SCAN": 6.91, "PBEsol": 8.41, "RPBE": 7.08}, {"member": "Cr", "note": "The functionals differ widely here. A magnetic defect's scattering depends on how near each puts its spin-split levels to the Fermi level, so the first one's value is no surer than the others'.", "r²SCAN": 1.43, "PBEsol": 2.06, "RPBE": 1.53}, {"member": "Mn", "note": "The functionals differ widely here. A magnetic defect's scattering depends on how near each puts its spin-split levels to the Fermi level, so the first one's value is no surer than the others'.", "r²SCAN": 1.85, "PBEsol": 3.03, "RPBE": 2.35}, {"member": "Fe", "note": "Its final runs have a smearing of 0.03 eV, in place of our usual 0.1, unless this note says otherwise. The functionals differ widely here. A magnetic defect's scattering depends on how near each puts its spin-split levels to the Fermi level, so the first one's value is no surer than the others'.", "r²SCAN": 2.06, "PBEsol": 7.18, "RPBE": 3.42}, {"member": "Co", "note": "Its final runs have a smearing of 0.03 eV, in place of our usual 0.1, unless this note says otherwise. In PBEsol it adds 18% less on 3×3×3 k-points than on the 6×6×6 that give its value, so it may not have converged with the mesh. The functionals differ widely here. A magnetic defect's scattering depends on how near each puts its spin-split levels to the Fermi level, so the first one's value is no surer than the others'.", "r²SCAN": 0.485, "PBEsol": 6.37, "RPBE": 1.43}, {"member": "Ni", "r²SCAN": 0.644, "PBEsol": 0.625, "RPBE": 0.641, "LAK": 0.639}, {"member": "Cu", "r²SCAN": 0.057, "PBEsol": 0.057, "RPBE": 0.056, "LAK": 0.071}, {"member": "Zn", "r²SCAN": 0.659, "PBEsol": 0.586, "RPBE": 0.681, "LAK": 0.842}, {"member": "Ga", "r²SCAN": 2.52, "PBEsol": 2.22, "RPBE": 2.64, "LAK": 3.28}, {"member": "Zr", "r²SCAN": 13.2, "PBEsol": 13.6, "RPBE": 13.1, "LAK": 12.6}, {"member": "Nb", "r²SCAN": 13.4, "PBEsol": 18.7, "RPBE": 13.9}, {"member": "Mo", "note": "Its final runs have a smearing of 0.03 eV, in place of our usual 0.1, unless this note says otherwise. The functionals differ widely here. A magnetic defect's scattering depends on how near each puts its spin-split levels to the Fermi level, so the first one's value is no surer than the others'.", "r²SCAN": 6.02, "PBEsol": 12.3, "RPBE": 6.87}, {"member": "Ru", "note": "It has a moment only in r²SCAN and RPBE, and r²SCAN tends to overstate metals' moments.", "r²SCAN": 5.68, "PBEsol": 8.57, "RPBE": 9.07}, {"member": "Rh", "r²SCAN": 2.69, "PBEsol": 2.87, "RPBE": 2.78, "LAK": 2.42}, {"member": "Pd", "r²SCAN": 0.401, "PBEsol": 0.442, "RPBE": 0.416, "LAK": 0.357}, {"member": "In", "r²SCAN": 1.79, "PBEsol": 1.52, "RPBE": 1.82, "LAK": 2.38}, {"member": "Sn", "r²SCAN": 4.32, "PBEsol": 3.81, "RPBE": 4.42, "LAK": 5.53}, {"member": "Sb", "r²SCAN": 7.15, "PBEsol": 6.71, "RPBE": 7.32, "LAK": 8.07}, {"member": "Hf", "r²SCAN": 11.1, "PBEsol": 11.5, "RPBE": 10.7, "LAK": 10.2}, {"member": "Ta", "note": "In r²SCAN and RPBE the large cell's run didn't converge, or left the magnetic state that it began in.", "r²SCAN": 16.7, "PBEsol": 17.3, "RPBE": 16.9}, {"member": "W", "note": "Its final runs have a smearing of 0.03 eV, in place of our usual 0.1, unless this note says otherwise. The functionals differ widely here. A magnetic defect's scattering depends on how near each puts its spin-split levels to the Fermi level, so the first one's value is no surer than the others'.", "r²SCAN": 10.4, "PBEsol": 17.9, "RPBE": 11.2}, {"member": "Re", "r²SCAN": 10.2, "PBEsol": 17.4, "RPBE": 11.3}, {"member": "Ir", "note": "Spin–orbit coupling, which these values lack, raises the small cell's by 19%.", "r²SCAN": 4.16, "PBEsol": 4.37, "RPBE": 4.2, "LAK": 3.86}, {"member": "Pt", "note": "Spin–orbit coupling, which these values lack, raises the small cell's by 22%.", "r²SCAN": 1.05, "PBEsol": 1.09, "RPBE": 1.03, "LAK": 1.04}], "agreement": {"margin": 0.1, "PBEsol against r²SCAN": {"on_each_member's_sign": {"agree": 37, "disagree": 0, "too_close_to_tell": 1}, "on_each_pair's_order": {"agree": 626, "disagree": 65, "too_close_to_tell": 12}, "mean_difference": 1.25, "mean_absolute_difference_as_percent_of_the_mean_size": 25.6, "mean_absolute_difference_in_changes_between_members_as_percent_of_their_mean_size": 46.3}, "RPBE against r²SCAN": {"on_each_member's_sign": {"agree": 37, "disagree": 0, "too_close_to_tell": 1}, "on_each_pair's_order": {"agree": 665, "disagree": 22, "too_close_to_tell": 16}, "mean_difference": 0.328, "mean_absolute_difference_as_percent_of_the_mean_size": 7.1, "mean_absolute_difference_in_changes_between_members_as_percent_of_their_mean_size": 12.9}, "LAK against r²SCAN": {"on_each_member's_sign": {"agree": 25, "disagree": 0, "too_close_to_tell": 1}, "on_each_pair's_order": {"agree": 307, "disagree": 12, "too_close_to_tell": 6}, "mean_difference": 0.0812, "mean_absolute_difference_as_percent_of_the_mean_size": 10.2, "mean_absolute_difference_in_changes_between_members_as_percent_of_their_mean_size": 16.9}}}]}